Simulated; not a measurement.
{"formula": "MgNiSnO(PO4)2", "space_group": "Pnma", "property": "Bader charges", "method": {"name": "r²SCAN+U (U = 2.4 eV on Ni), with Bader's analysis of the density", "program": "our DFT code", "known_error": "In our tests on over 100 crystals, our DFT code's and VASP's mean charges of an element differed by 0.01 e in the median, and by about 0.3 e at most, in perchlorates, where our DFT code's match a calculation with all the electrons."}, "notes": ["Sites are numbered by element in the order of the structure's list, and are given only where an element's atoms differ by 0.05 e or more.", "A Bader charge is not an oxidation state: in a salt it's usually smaller, and in an alloy it also counts how the atoms share the space.", "Our own script averages the atoms' charges, and gives any maximum of the density on a bond between two like atoms of a non-metal or metalloid to those atoms.", "The values leave out spin–orbit coupling.", "The remaining notes are on the crystal's structure and ground state.", "In our tests on oxides of divalent Mn or Ni, the gap in r²SCAN with a U was mostly too narrow, by up to 1.8 eV.", "r²SCAN+U can choose the wrong magnetic order, or give one to a crystal that really has none."], "caution": "The crystal's structure or ground state is in some doubt; see the notes after the results.", "values": {"mean_charges_e": {"Mg": 1.8, "Ni": 1.4, "Sn": 2.67, "P": 3.89, "O": -1.52}, "charges_of_unlike_sites_e": {"O1": -1.35, "O2": -1.49, "O3": -1.58, "O4": -1.53, "O5": -1.53, "O6": -1.57, "O7": -1.52}, "mean_basin_volumes_Å3": {"Mg": 6.0, "Ni": 9.2, "Sn": 10.0, "P": 2.8, "O": 15.6}}, "structure": {"cell": {"a": 14.292, "b": 6.359, "c": 7.527}, "sites": [["Mg", "4c", 0.1855, 0.25, 0.0371], ["Ni", "4a", 0, 0, 0], ["Sn", "4c", 0.1183, 0.25, 0.6412], ["P", "4c", 0.3102, 0.25, 0.6257], ["P", "4c", 0.428, 0.25, 0.145], ["O", "4c", 0.0654, 0.25, 0.8822], ["O", "4c", 0.2339, 0.25, 0.4767], ["O", "4c", 0.2503, 0.25, 0.7989], ["O", "4c", 0.4769, 0.25, 0.3247], ["O", "4c", 0.4989, 0.25, 0.9935], ["O", "8d", 0.133, 0.5454, 0.1138], ["O", "8d", 0.1392, 0.5636, 0.6248]], "relaxed_in": "r²SCAN+U (U = 2.4 eV on Ni)", "starting_structure": "a calculated one from the Materials Project"}, "ground_state": {"method": "r²SCAN+U", "program": "our DFT code", "energy_above_hull_meV_per_atom": 73, "magnetic_order": "ferromagnetic", "kind_of_order_is_decided_in_this_method": false}, "notes_on_the_results": {"notes": ["The remaining notes are on the crystal's structure and ground state.", "The magnetic order is undecided, since the lowest states are too close to rank with confidence."]}, "run_times": {"this_property": ["Our DFT code, r²SCAN+U single point with Bader charges (56 atoms, 60 k-points, spin-polarised): 3.1 min on 16 vCPUs (Intel Xeon)."]}}